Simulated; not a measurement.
{"formula": "AgZn3", "space_group": "P6_3/mmc", "property": "orbital make-up of the electronic states", "method": {"name": "r²SCAN, with Löwdin's projections of the states", "program": "our DFT code", "known_error": "In our tests on 61 crystals, our DFT code and VASP agreed within 0.05 eV on a centre and 1 point on a share nine times in ten, but another choice of orbitals often changes a share by 10 to 60% of itself, and typically moves a centre by 0.1 eV, or by 0.3 for an early metal's d and 0.7 for a metal's p."}, "notes": ["Our DFT code projects the states on free atoms' orbitals, made orthogonal by Löwdin's method, and our own script averages over energy, so counts and shares are approximate.", "A shell's centre is the mean energy of the middle 80% of its filled states, over all its element's atoms, and its marks are the means around their 10% and 90% points. Its count includes its share of the bonds, so a formally empty shell has one too.", "In our tests against measurement (in arXiv:1505.05245 and arXiv:2007.11150), r²SCAN put the d states of Zn and Cd 1.6 to 3.2 eV too high.", "Energies are from the Fermi level, and states are counted down to −12 eV, or −17 for Zn 3d. A shell may have gaps between its marks, so its centre is a mean and needn't be a level. Weight in a distant band can pull a mark far out, and the centre too.", "Densities of states are of both spins, and are converged to about 5%, except beside narrow peaks and in dips. Those at the Fermi level are averaged over about 0.1 eV, so beside a steep edge they take in its tail."], "caution": "Some of these results are doubtful; see the notes after them.", "values": {"filled_shells": {"Ag 4d": {"electrons_per_atom": 9.8, "centre_eV": -5.61, "lower_mark_eV": -7.2, "upper_mark_eV": -4.6}, "Zn 3d": {"electrons_per_atom": 10.0, "centre_eV": -7.92, "lower_mark_eV": -8.5, "upper_mark_eV": -7.2}}, "states_at_the_fermi_level_per_eV_per_atom": 0.21, "mean_states_per_eV_per_atom_in_ranges_from_the_fermi_level": {"−1.5 to 0 eV": 0.27, "−0.3 to 0 eV": 0.22, "0 to 0.3 eV": 0.2, "0 to 1.5 eV": 0.19}, "shares_at_the_fermi_level_percent": {"Ag 4d": 4, "Zn 3d": 2, "the rest": 95}, "states_at_the_fermi_level_per_eV_per_atom_of_its_element": {"Ag 4d": 0.032, "Zn 3d": 0.004}}, "structure": {"cell": {"a": 5.579, "c": 4.386}, "sites": [["Ag", "2c", "1/3", "2/3", 0.25], ["Zn", "6h", 0.836, 0.672, 0.25]], "relaxed_in": "r²SCAN", "starting_structure": "a calculated one from the Alexandria database"}, "ground_state": {"method": "r²SCAN", "program": "our DFT code", "energy_above_hull_meV_per_atom": 8, "magnetic_order": "none"}, "notes_on_the_results": {"notes": ["Within 1.5 eV of the Fermi level the density of states, per eV and atom and averaged over about 0.1 eV, is highest (0.31) at the lower end of that range. Within 1.5 eV of the Fermi level it is lowest (0.13) at +1.05 eV.", "The rest of the states lies in shells that aren't named, such as most elements' outer s, or in no orbital, as between the atoms. At the Fermi level it is so large that the named shells are a poor description. Most metals' empty p shells aren't projected on, so their neighbours' counts and shares take in part of that weight."]}, "run_times": {"this_property": ["Our DFT code, r²SCAN single point with density of states (8 atoms, 8×8×8 k-mesh, 2,940-point k-mesh for the density of states): 46 s on 4 vCPUs (Intel Xeon)."]}}